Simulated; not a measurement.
{"formula": "K3PdH3", "space_group": "P4_2/mnm", "property": "elastic stiffness", "method": {"name": "r²SCAN, from the stresses under small strains with the atoms relaxed, at 0 K", "program": "dft", "known_error": "In our tests of r²SCAN on semiconductors and insulators without moments, the bulk modulus was typically 6% from the measured one (167 crystals), and the shear modulus 4%, mostly too high (57)."}, "notes": ["The remaining notes are on the crystal's structure and ground state.", "The gap in r²SCAN is typically 20 to 30% too narrow, by our tests."], "caution": "Some of these results are doubtful; see the notes after them.", "structure": {"cell": {"a": 10.744, "c": 10.26}, "sites": [["K", "4f", 0.2063, 0.2063, 0], ["K", "4g", 0.2045, 0.7955, 0], ["K", "16k", -0.0042, 0.2502, 0.2899], ["Pd", "2a", 0, 0, 0], ["Pd", "2b", 0, 0, 0.5], ["Pd", "4c", 0, 0.5, 0], ["H", "4e", 0, 0, 0.1636], ["H", "4f", 0.3897, 0.3897, 0], ["H", "8i", -0.0005, 0.3451, 0], ["H", "8j", 0.245, 0.245, 0.2553]], "relaxed_in": "r²SCAN", "starting_structure": "a measured one, of the deuterated compound, from the Crystallography Open Database"}, "values": {"bulk_modulus_GPa": null, "shear_modulus_GPa": null, "young_modulus_GPa": null, "poisson_ratio": null, "elastically_stable": null, "elastic_constants_GPa": null, "density_g_per_cm3": 2.54}, "ground_state": {"method": "r²SCAN", "program": "dft", "energy_above_hull_meV_per_atom": 12, "magnetic_order": "none"}, "notes_on_the_results": {"notes": ["A strain of about 1% moves atoms by up to 0.78 Å, and that cell ends about 3 meV per atom below the relaxed crystal. So the crystal is unstable, or only a small barrier keeps it from a lower structure, and there are no reliable elastic constants. Atoms of the site H3, counting that element's sites in the structure's order, move furthest, one of them roughly along [201], under the strain ε₂ = −1%, ε₅ = +1.5% (x along a and y in the plane of a and b).", "A linear fit to the stresses all the same gives, in GPa, C₁₁ = 31.6, C₁₂ = 12.8, C₁₃ = 7.5, C₃₃ = 31.6, C₄₄ = 4.1, C₆₆ = 7.0 (atoms relaxed under strains of about 1%, x along a and y in the plane of a and b). Hill's mean of those gives a bulk modulus of 16.7 GPa and a shear modulus of 6.8 GPa. These numbers may be far off, and don't count as results.", "That fit includes the lower structure's stress, so its numbers aren't this crystal's."]}, "run_times": {"this_property": ["r²SCAN relaxation in a fixed cell for the elastic constants, 4 runs (56 atoms, 3×3×3 k-mesh): from 49 s (3 steps) to 3.8 min (9 steps) on 16 vCPUs (Intel Xeon), summing to 8.7 min."]}}